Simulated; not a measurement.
{"formula": "Hf2WIn", "space_group": "P4/mmm", "property": "plasma frequency and Fermi velocity", "method": {"name": "r²SCAN", "program": "The DFT code and BoltzTraP2 26.3.1", "known_error": "In our tests on 28 metals, its plasma frequencies missed the measured ones by 13% in the median and were mostly too high, most of all in the magnets Fe and FeSn, at 1.7 and 2.6 times the measured."}, "notes": ["BoltzTraP2 interpolated the bands from 243 irreducible k-points. The sums over the Fermi surface are at 300 K, without spin–orbit coupling. The plasma frequency is Drude's, unscreened. All electrons are taken to have one mean free path λ, which isn't calculated. Correlations that make electrons heavier are left out."], "values": {"plasma_frequency_eV": 4.07, "rms_fermi_velocity_1e5_m_per_s": 5.19, "resistivity_times_mean_free_path_1e-16_ohm_m2": 16.3, "lowest_plasma_frequency_eV": 3.67, "highest_plasma_frequency_eV": 4.25, "resistivity_times_mean_free_path_along_best_axis_1e-16_ohm_m2": 15.3, "resistivity_times_mean_free_path_along_worst_axis_1e-16_ohm_m2": 19.0}, "structure": {"cell": {"a": 3.449, "c": 6.712}, "sites": [["Hf", "2g", 0, 0, 0.2259], ["W", "1c", 0.5, 0.5, 0], ["In", "1d", 0.5, 0.5, 0.5]], "relaxed_in": "r²SCAN", "starting_structure": "a calculated one from the Alexandria database"}, "ground_state": {"method": "r²SCAN", "program": "dft", "energy_above_hull_meV_per_atom": 32, "magnetic_order": "none"}, "notes_on_the_results": {"notes": ["The plasma frequency is 4.25 eV in the ab plane and 3.67 along c, with a root mean square of 4.07. On their own k-mesh, these sums have 0.47 states per eV and atom at the Fermi level.", "The resistivity times λ is 15.3 × 10⁻¹⁶ Ω m² in the ab plane and 19.0 along c, with a harmonic mean of 16.3."]}, "run_times": {"this_property": ["r²SCAN single point with band energies, 3 runs (4 atoms, 512 k-points): from 10 s (bands at 105 k-points) to 19 s (bands at 320 k-points) on 4 vCPUs (AMD EPYC), summing to 45 s.", "BoltzTraP2, band interpolation and Boltzmann transport, 2 runs (4 atoms, 5 bands): 8 s (105 irreducible k-points) and 8 s (243 irreducible k-points) on 4 vCPUs (Intel Xeon).", "Together these used 4.1 vCPU-minutes."]}}